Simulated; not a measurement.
{"formula": "CaSnO3", "space_group": "Cmcm", "property": "Seebeck coefficient against doping and temperature", "of": {"carriers": "holes"}, "method": {"name": "Boltzmann equation at a constant relaxation time, on HSE06's bands with spin–orbit coupling", "program": "The DFT code and BoltzTraP2 26.3.1", "known_error": "In our only tests with gaps over 1 eV in r²SCAN, on three oxides and TiCoSb, whose gaps reach 2.2 eV, it fell short of all 14 measured coefficients, typically by a third. Our tests had bands that were fitted to HSE06's levels at fewer k-points."}, "notes": ["Each mass is that of one parabolic band with as many holes and the same conductivity or Seebeck coefficient.", "The values without an axis are for grains of all orientations side by side.", "While one sign of carrier conducts, the coefficient depends on how the relaxation time changes with energy, and not on its length. The second set of values has scattering in proportion to the density of states, which in doped crystals missed measurements by more, nearly always falling short, and sometimes had the wrong sign.", "Doping only moves the Fermi level in the static crystal's bands, which is crude at 10²¹ per cm³. Phonon drag and polarons are left out, and whether the crystal can be so doped or so heated isn't calculated.", "The remaining notes are on the crystal's structure and ground state.", "The gap in r²SCAN is typically 20 to 30% too narrow, by our tests."], "caution": "Some of these results are doubtful; see the notes after them.", "values": {"net_doping_per_cm3": [1e+18, 1e+19, 1e+20, 1e+21], "seebeck_coefficient_microvolt_per_K": {"300 K": [763, 565, 369, 187], "600 K": [852, 654, 456, 261], "900 K": [894, 695, 497, 300]}, "seebeck_coefficient_with_scattering_by_density_of_states_microvolt_per_K": {"300 K": [687, 489, 294, 128], "600 K": [796, 598, 400, 211], "900 K": [851, 652, 454, 260]}, "seebeck_coefficient_by_axis_microvolt_per_K": {"a": {"300 K": [769, 571, 373, 181], "600 K": [848, 649, 451, 256], "900 K": [896, 698, 500, 303]}, "b": {"300 K": [758, 560, 363, 178], "600 K": [845, 646, 448, 254], "900 K": [893, 695, 497, 300]}, "c": {"300 K": [763, 565, 370, 194], "600 K": [856, 658, 460, 265], "900 K": [892, 694, 496, 298]}}, "conductivity_over_relaxation_time_1e18_per_ohm_m_s": {"300 K": [0.0088, 0.088, 0.87, 8.3], "600 K": [0.0073, 0.073, 0.72, 7.0], "900 K": [0.0061, 0.061, 0.61, 6.0]}, "conductivity_over_relaxation_time_by_axis_1e18_per_ohm_m_s": {"a": {"300 K": [0.0068, 0.068, 0.69, 6.7], "600 K": [0.0055, 0.055, 0.55, 5.3], "900 K": [0.0047, 0.047, 0.47, 4.5]}, "b": {"300 K": [0.0054, 0.054, 0.54, 5.0], "600 K": [0.0042, 0.042, 0.42, 4.0], "900 K": [0.0035, 0.035, 0.35, 3.4]}, "c": {"300 K": [0.014, 0.14, 1.4, 13], "600 K": [0.012, 0.12, 1.2, 12], "900 K": [0.01, 0.1, 1.0, 10]}}, "fermi_level_below_the_valence_band_top_eV": {"300 K": [-0.16, -0.1, -0.04, 0.03], "600 K": [-0.39, -0.27, -0.15, -0.02], "900 K": [-0.63, -0.46, -0.28, -0.09]}, "conductivity_mass_in_electron_masses": {"300 K": [3.2, 3.2, 3.2, 3.4], "600 K": [3.9, 3.9, 3.9, 4.0], "900 K": [4.6, 4.6, 4.6, 4.7]}, "seebeck_mass_in_electron_masses": {"300 K": [8.1, 8.1, 8.2, 8.6], "600 K": [8.0, 8.0, 8.0, 8.0], "900 K": [7.4, 7.4, 7.4, 7.3]}, "highest_power_factor_over_relaxation_time_1e10_W_per_m_K2_s": {"300 K": 29, "600 K": 48, "900 K": 54}, "doping_at_that_power_factor_per_cm3": {"300 K": 1e+21, "600 K": 1e+21, "900 K": 1e+21}, "seebeck_coefficient_at_that_power_factor_microvolt_per_K": {"300 K": 187, "600 K": 261, "900 K": 300}, "gap_of_these_bands_eV": 4.33}, "structure": {"cell": {"a": 3.124, "b": 10.351, "c": 7.534}, "sites": [["Ca", "4c", 0, 0.2571, 0.25], ["Sn", "4a", 0, 0, 0], ["O", "4c", 0, 0.9218, 0.25], ["O", "8f", 0, 0.3699, 0.5558]], "relaxed_in": "r²SCAN", "starting_structure": "a calculated one from the Open Quantum Materials Database"}, "ground_state": {"method": "r²SCAN", "program": "dft", "energy_above_hull_meV_per_atom": 33, "magnetic_order": "none"}, "notes_on_the_results": {"notes": ["HSE06's levels were calculated at every k-point. A rough fit to them, from r²SCAN's bands, served only to choose the first of those k-points.", "The bands have a gap of 4.33 eV, against a gap of 3.34 eV in r²SCAN with spin–orbit coupling.", "Within 0.3 eV of their top, the valence bands have maxima at Γ (one valley), at a point near k = (0.28, 0, 0.5) (2 valleys, 0.05 eV lower), at a point near k = (0.16, 0.01, 0) (2 valleys, 0.18 eV lower), at a point near k = (0.23, 0, 0) (2 valleys, 0.22 eV lower) and further off at other points. Here k is in the reciprocal axes of the conventional cell. Valleys with a barrier of under 15 meV between them count as one. Where two bands cross, the interpolation can make the crossing look like a valley.", "The sums count the calculated bands' states within 1.2 eV of the band edges, with BoltzTraP2's limit on the Fermi function's argument (fd._FD_XMAX) set to 60. For the second set, our script finds the mean squared velocity at each energy in bins of 0.005 meV, on up to eight randomly shifted k-meshes.", "BoltzTraP2 interpolated the bands from 271 k-points that symmetry leaves distinct, and misses further points near the edges by about 2 meV. As a check, the sums were repeated with those further points in the interpolation, with other random shifts. That changes the given tables of Seebeck coefficients and conductivities by 1% or less, with a coefficient's size taken as at least 86 μV/K and at most 500.", "The highest power factor is sought among the dopings of 10¹⁷ to 10²¹ per cm³ that give the coefficient the carriers' own sign, and leave the Fermi level within 0.5 eV of the gap. At 300, 600 and 900 K it is still rising at one of those limits.", "The remaining notes are on the crystal's structure and ground state.", "The crystal lies 33 meV per atom above another structure of this formula, a measured one (COD 9015404) in space group Pnma."]}, "run_times": {"this_property": ["r²SCAN+SOC single point with band energies, 6 runs (10 atoms, 96 k-points): from 10 s (bands at 29 k-points) to 24 s (bands at 68 k-points) on 16 vCPUs (Intel Xeon), summing to 96 s.", "Gaussian-process model of a hybrid's correction to the bands, 4 runs: 2 to 3 s each on 4 vCPUs (AMD EPYC), summing to 10 s.", "HSE06+SOC single point with band energies, 3 runs (10 atoms, 48 k-points, light settings): from 38 s (bands at 18 k-points) to 1.8 min (bands at 14 k-points) on 16 vCPUs, summing to 3.3 min.", "HSE06+SOC single point with band energies, 3 runs (10 atoms, 48 k-points, light settings): from 66 s (bands at 25 k-points) to 16 min (bands at 137 k-points) on 16 vCPUs (Intel Xeon), summing to 22 min.", "BoltzTraP2, band interpolation and Boltzmann transport, 2 runs (10 atoms, 12 bands): 31 s (271 irreducible k-points) and 40 s (299 irreducible k-points) on 4 vCPUs (Intel Xeon).", "BoltzTraP2, band interpolation and search for valleys (10 atoms, 12 bands, 271 irreducible k-points): 5 s on 4 vCPUs (Intel Xeon).", "Together these used 7.1 vCPU-hours."]}}